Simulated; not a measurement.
{"formula": "YZn", "space_group": "Pnma", "property": "plasma frequency and Fermi velocity", "method": {"name": "r²SCAN", "program": "The DFT code and BoltzTraP2 26.3.1", "known_error": "In our tests on 28 metals, its plasma frequencies missed the measured ones by 13% in the median and were mostly too high, most of all in the magnets Fe and FeSn, at 1.7 and 2.6 times the measured."}, "notes": ["BoltzTraP2 interpolated the bands from 480 irreducible k-points. The sums over the Fermi surface are at 300 K, without spin–orbit coupling. The plasma frequency is Drude's, unscreened. All electrons are taken to have one mean free path λ, which isn't calculated. Correlations that make electrons heavier are left out.", "These are the figures of the magnetic order that is given, and can change much with that order."], "caution": "The crystal's structure or ground state is in some doubt; see the notes after the results.", "values": {"plasma_frequency_eV": 2.92, "rms_fermi_velocity_1e5_m_per_s": 3.44, "resistivity_times_mean_free_path_1e-16_ohm_m2": 20.9, "lowest_plasma_frequency_eV": 2.35, "highest_plasma_frequency_eV": 3.51, "resistivity_times_mean_free_path_along_best_axis_1e-16_ohm_m2": 15.1, "resistivity_times_mean_free_path_along_worst_axis_1e-16_ohm_m2": 30.3, "spin_polarisation_of_current_percent": -6}, "structure": {"cell": {"a": 6.931, "b": 4.501, "c": 5.993}, "sites": [["Y", "4c", 0.1696, 0.25, 0.1331], ["Zn", "4c", 0.0412, 0.25, 0.6292]], "relaxed_in": "r²SCAN", "starting_structure": "a calculated one from the Open Quantum Materials Database"}, "ground_state": {"method": "r²SCAN", "program": "dft", "energy_above_hull_meV_per_atom": 26, "magnetic_order": "ferromagnetic"}, "notes_on_the_results": {"notes": ["The plasma frequency is 3.51 eV along a, 2.78 along b and 2.35 along c, with a root mean square of 2.92.", "The resistivity times λ is 15.1 × 10⁻¹⁶ Ω m² along a, 22.7 along b and 30.3 along c, with a harmonic mean of 20.9.", "The mean plasma frequency is 2.00 eV for the majority spin and 2.12 eV for the minority spin, which add in squares. In these sums the two spins have 0.34 and 0.30 states per eV and atom, with root-mean-square velocities of 3.23 and 3.66 × 10⁵ m/s. With one relaxation time, the current's spin polarisation is 6%, in favour of the minority spin.", "The remaining notes are on the crystal's structure and ground state.", "The crystal lies 26 meV per atom above another structure of this formula, a measured one (COD 1541248) in space group Pm-3m.", "DFT often gives a metal weak moments that the real one lacks, so this one's may not be real."]}, "run_times": {"this_property": ["r²SCAN single point with band energies, 5 runs (8 atoms, 480 k-points, spin-polarised): from 18 s (bands at 81 k-points) to 30 s (bands at 480 k-points) on 16 vCPUs (AMD EPYC), summing to 2.0 min.", "BoltzTraP2, band interpolation and Boltzmann transport, 3 runs (8 atoms, 12 bands): from 3 s (81 irreducible k-points) to 4 s (480 irreducible k-points) on 4 vCPUs (AMD EPYC), summing to 11 s.", "Together these used 32 vCPU-minutes."]}}